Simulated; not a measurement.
{"formula": "SnGeS4", "space_group": "C2/m", "property": "spin–orbit splittings at the band edges", "method": {"name": "r²SCAN with spin–orbit coupling", "program": "dft", "known_error": "In our tests on 11 semiconductors with no atom heavier than tellurium, r²SCAN's split-off energies were typically 5% under the measured ones (in Carrier and Wei, arXiv:cond-mat/0403409), while its gaps are usually too narrow, and its spin splittings have had only one test against measurement (Sakano et al., arXiv:1205.3005)."}, "notes": ["The bands, and so the gap, were made self-consistent with spin–orbit coupling, with no atom moved.", "The crystal has an inversion, which with time reversal keeps every level twofold, so no band's spins are split.", "Coordinates of k are in the reciprocal axes of the conventional cell.", "The remaining notes are on the crystal's structure and ground state.", "The gap in r²SCAN+rVV10 is typically 20 to 30% too narrow, by our tests."], "structure": {"cell": {"a": 13.378, "b": 3.539, "c": 6.142, "beta": 117.66}, "sites": [["Sn", "2a", 0, 0, 0], ["Ge", "2d", 0, 0.5, 0.5], ["S", "4i", 0.119, 0, 0.467], ["S", "4i", 0.3789, 0, 0.0609]], "relaxed_in": "r²SCAN+rVV10", "starting_structure": "a calculated one from the Alexandria database"}, "values": {"r²SCAN_gap_without_the_coupling_eV": 1.27, "r²SCAN_gap_with_the_coupling_eV": 1.27, "valence_top_at": "near k = (0.65, 0, −0.35)", "conduction_bottom_at": "near k = (0.99, 0.49, −0.5)", "valence_spin_splitting_meV": 0, "valence_spin_splitting_coefficient_α_eV_Å": 0, "conduction_spin_splitting_meV": 0, "conduction_spin_splitting_coefficient_α_eV_Å": 0}, "ground_state": {"method": "r²SCAN+rVV10", "program": "dft", "energy_above_hull_meV_per_atom": 82, "magnetic_order": "none"}, "notes_on_the_results": {"notes": ["Without the coupling, neither edge is a threefold level that lies clear of the other bands, so no split-off energy is given."]}, "run_times": {"this_property": ["r²SCAN single point, 2 runs (6 atoms): 5 s (64 k-points) and 11 s (288 k-points) on 4 vCPUs (AMD EPYC).", "r²SCAN single point with band energies, 2 runs (6 atoms, 64 k-points): 8 s (bands at 48 k-points) and 10 s (bands at 113 k-points) on 4 vCPUs (AMD EPYC).", "r²SCAN+SOC single point with band energies (6 atoms, 64 k-points, with a search for the band edges over many further k-points): 9 s on 16 vCPUs (AMD EPYC).", "Together these used 4.7 vCPU-minutes."]}}